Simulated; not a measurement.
{"formula": "Ti5VRu4", "space_group": "P4/mmm", "property": "Bader charges", "method": {"name": "r²SCAN, with Bader's analysis of the density", "program": "our DFT code", "known_error": "In our tests on over 100 crystals, our DFT code's and VASP's mean charges of an element differed by 0.01 e in the median, and by about 0.3 e at most, in perchlorates, where our DFT code's match a calculation with all the electrons."}, "notes": ["Sites are numbered by element in the order of the structure's list, and are given only where an element's atoms differ by 0.05 e or more.", "A Bader charge is not an oxidation state: in a salt it's usually smaller, and in an alloy it also counts how the atoms share the space.", "Our own script averages the atoms' charges, and gives any maximum of the density on a bond between two like atoms of a non-metal or metalloid to those atoms.", "Electrons between the atoms, as in an electride, count as an atom's unless the density has a maximum there.", "The remaining notes are on the crystal's structure and ground state.", "r²SCAN can give a metal moments that are too large, or that the real one lacks, and can choose the wrong order."], "values": {"mean_charges_e": {"Ti": 1.33, "V": -0.48, "Ru": -1.54}, "charges_of_unlike_sites_e": {"Ti1": 1.45, "Ti2": 1.45, "Ti3": 1.15, "Ru1": -1.47, "Ru2": -1.61}, "mean_basin_volumes_Å3": {"Ti": 9.8, "V": 17.1, "Ru": 20.3}}, "structure": {"cell": {"a": 3.079, "c": 15.508}, "sites": [["Ti", "1a", 0, 0, 0], ["Ti", "2g", 0, 0, 0.1972], ["Ti", "2g", 0, 0, 0.3937], ["V", "1d", 0.5, 0.5, 0.5], ["Ru", "2h", 0.5, 0.5, 0.0988], ["Ru", "2h", 0.5, 0.5, 0.2968]], "relaxed_in": "r²SCAN", "starting_structure": "a calculated one from the Alexandria database"}, "ground_state": {"method": "r²SCAN", "program": "our DFT code", "energy_above_hull_meV_per_atom": 0, "magnetic_order": "antiferromagnetic"}, "run_times": {"this_property": ["Our DFT code, r²SCAN single point with Bader charges (20 atoms, 512 k-points, spin-polarised): 49 s on 16 vCPUs (AMD EPYC)."]}}